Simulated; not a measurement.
{"step": "SiF2(CH3)2* → SiF(CH3)2* + F*", "face": "Ru(0001)", "about": "Part of a network of reactions for the thermal atomic layer deposition of Ru on itself. The slab was cut from the crystal at rev-vdW-DF2's lattice (a = 2.711, c = 4.276 Å), and is 6.4 Å thick, with its lowest 50% of atoms held. In rev-vdW-DF2's tests of this slab with Cl, CO and an adatom, a finer k-mesh than the energies' moved an energy of adsorption by up to 0.01 eV (0.5%), a wider cell (where the site was the same) by 0.01 eV (0.6%), and more held layers by 0.07 eV (3.3%), where the percentages are of those energies' mean size.", "method": "Plane-wave PAW DFT in our DFT code. rev-vdW-DF2 made the structures and vibrations, from starts that learned potentials proposed, and r²SCAN+rVV10, optB88-vdW and RPBE are single points on those structures. optB88-vdW is close kin to rev-vdW-DF2, so their agreement shows little, and RPBE has no dispersion, so it binds large fragments too weakly. A star marks what is adsorbed. Each fragment is alone in its cell on a clean face, where a film that grows is crowded and rough. Energies are electronic, with no zero-point energy unless they say so. The slab is Ru64, with its lowest 32 atoms held, in a cell of 1.02 nm² by 25 Å, with a dipole correction. Its k-mesh is 2×2 shifted for structures and 3×3 shifted for energies, which are extrapolated from a Gaussian smearing of 0.2 eV. Each energy had a search for lower electronic states. rev-vdW-DF2's also tested for a magnet, and the other methods have spin only where it found one. Wavenumbers are with the slab held still, so by the reduced mass the stretch of a bond to one of its atoms is too low, by up to about half where that atom is much the lighter. Reactants and products are each at their lowest found, and apart, from runs that aren't among those timed here. For a metal complex that any cycle doses, a whole silane, H2, O2, O3 and N2O, that is only among the forms in which it lands from the gas. Free molecules and solids were relaxed in rev-vdW-DF2 too, in cells and meshes of their own, and each method has one cutoff for them and the slab. Atoms count as bonded within 1.22 times the sum of their covalent radii plus 0.1 Å, and hollows of different stacking aren't told apart.", "search": "The learned potential PET-MAD began 18 scans and 40 guesses with the bonds half made, and refined the lowest. Another learned potential climbed from 32 copies of the lowest tops. DFT tried 1 of the lowest paths, and a lower one may exist. Moves between sites and conformers are taken to be faster than the step. One calculator jumped between all these structures, which is the likely cause of any warning on its trajectory's energy.", "known_errors": ["Against 15 barriers of small molecules on Ru, Rh, Ir and NiAl, derived from measurements (three are those of functionals that match molecular beams, one of them RPBE), the mean absolute error was 0.41 eV (46% of the mean size) in rev-vdW-DF2, 0.50 (55%) in r²SCAN+rVV10, 0.35 (39%) in optB88-vdW and 0.16 (18%) in RPBE. On average rev-vdW-DF2 put the 7 from the gas 0.56 eV (77%) too low, the 5 splittings on the surface 0.29 eV (31%) too low and the 3 recombinations 0.28 eV (22%) too high. In rev-vdW-DF2, 29 differences between them of over 0.2 eV (0.87 on average) were 58% off, and 86% had the right sign. So rev-vdW-DF2 missed our pass mark (0.2 eV and 25%, with differences under 50% off and 85% right in sign). RPBE met it. Trends between faces are barely tested. No measured case had a halogen, a precursor or a large ligand, or was on Mo or a silicide.", "A random 162 steps were searched again on PET-MAD alone, about three times as hard and from another seed. In rev-vdW-DF2 its top was over 0.1 eV lower (about 14% of a typical barrier) in 24, and that much higher in 11. Only 10 of the lower ones were converged saddles that lead to the products, and those were at most 0.5 eV lower.", "As a test of the program alone, VASP made r²SCAN+rVV10 single points on the same structures for 1099 steps of smaller fragments without spin. Its barriers differed from our DFT code's by a mean 0.004 eV (0.6% of their mean size), and by at most 0.03."], "outcome": "The top is a saddle that was converged on DFT's forces, with a negative curvature along its mode. DFT relaxations from its two sides gave the structures before and after it. Those could stop at 0.05 eV/Å, so either may be a shelf and no true minimum. It's the highest point of a path of several stages, not all of which DFT followed.", "top_above_the_reactants_eV": {"rev-vdW-DF2": 0.8, "r²SCAN+rVV10": 0.72, "optB88-vdW": 0.86, "RPBE": 1.25, "range": "0.53 eV, 58% of their mean size (0.14 eV without RPBE)"}, "top_above_the_free_molecule_eV": {"rev-vdW-DF2": 0.4, "r²SCAN+rVV10": 0.15, "optB88-vdW": 0.36, "RPBE": 1.53, "range": "1.38 eV, 226% of their mean size (0.25 eV without RPBE)", "signs": "agree"}, "reaction_energy_eV": {"rev-vdW-DF2": 0.33, "r²SCAN+rVV10": 0.17, "optB88-vdW": 0.47, "RPBE": 0.85, "range": "0.68 eV, 149% of their mean size (0.30 eV without RPBE)", "signs": "agree"}, "rates": {"about": "By transition-state theory, at kT/h over the highest in free energy of the top and the two sides, with no tunnelling, diffusion or count of equivalent paths. Where two fragments meet, a constant is per site, and is to be multiplied by both coverages. The adsorbate's atoms vibrate harmonically on a rigid slab, with imaginary modes and those under 50 cm⁻¹ raised to that, which understates the entropy of what is loosely bound.", "°C": [200, 300, 400], "forward": {"rev-vdW-DF2_zero_point_change_to_the_top_eV": -0.05, "rev-vdW-DF2_prefactor_over_the_top_at_300_°C_per_s": "1.1e+12", "log10_rate_constant_per_s": {"rev-vdW-DF2": [4.0, 5.4, 6.4], "r²SCAN+rVV10": [4.9, 6.2, 7.1], "optB88-vdW": [3.3, 4.9, 6.0], "RPBE": [-0.8, 1.4, 3.0], "range": [5.7, 4.8, 4.1], "range_without_RPBE": [1.6, 1.3, 1.1]}}, "backward": {"rev-vdW-DF2_zero_point_change_to_the_top_eV": 0.01, "rev-vdW-DF2_prefactor_over_the_top_at_300_°C_per_s": "1.2e+13", "log10_rate_constant_per_s": {"rev-vdW-DF2": [8.0, 8.9, 9.5], "r²SCAN+rVV10": [7.1, 8.1, 8.9], "optB88-vdW": [8.8, 9.6, 10.1], "RPBE": [8.7, 9.4, 10.0], "range": [1.7, 1.5, 1.2], "range_without_RPBE": [1.7, 1.5, 1.2]}}, "from_the_gas": {"about": "Of an ideal gas that is trapped at every collision, and then either leaves or takes this step, on 15 sites a nm².", "collisions_per_site_and_s_at_10_Pa": [8200.0, 7500.0, 6900.0], "log10_chance_per_collision": {"rev-vdW-DF2": [-8.1, -7.2, -6.5], "r²SCAN+rVV10": [-5.3, -4.9, -4.6], "optB88-vdW": [-7.6, -6.8, -6.2], "RPBE": [-20.0, -17.1, -15.0], "range": [14.7, 12.2, 10.4], "range_without_RPBE": [2.8, 2.3, 1.9]}}}, "in_rev-vdW-DF2": {"apart": {"SiF2(CH3)2*": "no bond to the slab", "SiF(CH3)2*": "Si to 3 Ru; F to 1 Ru", "F*": "F to 3 Ru"}, "along_the_path": {"before": {"eV_against_the_top_on_the_structures_mesh": -0.06, "parting_Si5–F10_Å": 1.79, "bonded": "Si to 2 Ru; F to 1 Ru (×2)"}, "top": {"eV_against_the_top_on_the_structures_mesh": 0.0, "parting_Si5–F10_Å": 2.07, "bonded": "Si to 2 Ru; F to 1 Ru (×2)"}, "after": {"eV_against_the_top_on_the_structures_mesh": -0.4, "parting_Si5–F10_Å": 3.72, "bonded": "Si to 3 Ru; F to 3 Ru"}}, "at_the_top": {"bonds_to_the_slab_Å": {"Si5–Ru(s)": [2.47, 2.98], "F10–Ru(s)": [2.19], "F11–Ru(s)": [2.25]}, "own_bonds_Å": {"C1–Si5": 1.88, "Si5–C6": 1.88, "Si5–F10": 2.07, "Si5–F11": 1.74}, "bader_charge_e": -0.43, "bader_charges_e": {"C1": -0.7, "Si5": 2.43, "C6": -0.7, "F10": -0.73, "F11": -0.83}, "work_function_eV": {"clean": 5.3, "with_it": 4.93}, "d_band_centre_of_the_bonded_atoms_when_clean_eV": -1.46, "largest_move_of_a_slab_atom_Å": 0.1, "wavenumbers_cm-1": "147i 34 62 72 77 97 108 159 193 216 255 258 331 353 533 633 677 745 760 799 816 1233 1240 1382 1388 1392 1399 2904 2925 2974 2989 3036 3040", "structure_Å": "C1 0.00 0.00 3.43; H2 0.39 -0.41 4.37; H3 -0.57 -0.80 2.93; H4 -0.69 0.83 3.65; Si5 1.45 0.56 2.38; C6 2.81 1.45 3.33; H7 3.74 1.56 2.73; H8 3.08 0.84 4.21; H9 2.49 2.45 3.65; F10 0.52 2.36 1.98; F11 2.25 -0.99 2.26; Ru(s) 2.27 -1.05 0.02; Ru(s) 0.92 1.32 0.10"}}, "notes": ["SiF2(CH3)2* is taken as it lands from the gas, with no full bond from its Si to the slab. A form with one may be much lower, and may be the one in which it lands on another face.", "In RPBE the reactant lies above the free molecule at this structure, so that method's rates here mean little."], "run_times": ["a search for a fragment's poses with the learned potential PET-MAD (75 atoms): 575 s on 16 vCPUs (AMD EPYC).", "a search for a step's saddles with the learned potential PET-MAD (75 atoms): 1,563 s on 16 vCPUs (Intel Xeon).", "rev-vdW-DF2 search for a saddle and its ends in our DFT code, with the learned potential PET-MAD choosing the steps, 2 runs (75 atoms): 821 to 1,008 s each on 16 vCPUs (Intel Xeon).", "rev-vdW-DF2 relaxation of a slab in our DFT code (64 atoms): 29 s on 16 vCPUs (AMD EPYC).", "rev-vdW-DF2 single point on a slab in our DFT code, with a search for lower electronic states, 3 runs (64 to 75 atoms): 18 to 345 s each on 16 vCPUs (AMD EPYC).", "r²SCAN+rVV10 single point on a slab in our DFT code, with a search for lower electronic states, 2 runs (64 to 75 atoms): 115 to 200 s each on 16 vCPUs (AMD EPYC).", "optB88-vdW single point on a slab in our DFT code, with a search for lower electronic states, 2 runs (64 to 75 atoms): 35 to 187 s each on 16 vCPUs (AMD EPYC, Intel Xeon).", "RPBE single point on a slab in our DFT code, with a search for lower electronic states, 2 runs (64 to 75 atoms): 31 to 88 s each on 16 vCPUs (AMD EPYC, Intel Xeon).", "searches for saddles and their ends with a learned potential, and not DFT (75 atoms): 18 s on one shared H100.", "rev-vdW-DF2 force constants of an adsorbate by finite differences in our DFT code, 2 runs (75 atoms): 595 to 1,356 s each on 16 vCPUs (AMD EPYC, Intel Xeon)."]}